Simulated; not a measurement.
{"formula": "NiMnP2O7", "space_group": "C2", "property": "lattice thermal conductivity", "of": {"temperature_K": 300}, "method": {"name": "the phonons' Boltzmann equation with three-phonon, four-phonon and isotope scattering but none by spins, and wave-like tunnelling between branches, on forces from r²SCAN+U", "program": "The DFT code, and phono3py 4.13, with our own scripts for the force constants, the four-phonon rates and the isotopes' scattering", "known_error": "In our test of r²SCAN near 300 K on 7 crystals with such strongly damped phonons, it was typically a factor of 1.4 from the measured value, and mostly too low. None of those was a metal or a magnet, or held hydrogen. Our first tests had four-phonon rates from the quartic constants alone. With this record's method, on r²SCAN's or r²SCAN+rVV10's forces from the DFT code, 68 crystals' conductivities near 300 K lay a median of 12% above their measured values, and missed them by a factor of 1.3 on average. Most of those have no molecular ion."}, "notes": ["The crystal is taken as perfectly ordered, and any mixing of its elements on one kind of site, as in a solid solution, would usually lower the conductivity, and greatly if their masses differ widely.", "The conductivity is a mean over directions, for the perfect lattice as it is at 0 K, whether or not that survives to this temperature.", "The force constants were fitted to the forces in 70 randomly displaced supercells, with Born charges found by perturbation theory with PBEsol+U, on the crystal as relaxed in that, with a U of 3.9 eV on Mn and 6.2 eV on Ni.", "The forces are those of the antiferromagnetic state that was calculated, at 0 K. Heat that the spins carry is left out, and so is their scattering of phonons. That scattering would lower the lattice's part, above all where the spins are disordered. In our test at 300 K, MnF₂, MnO and MnTe, and NiO and Fe₂O₃ with a U, came out at 0.7 to 1.4 times their measured conductivities, but Cr₂O₃ at 3.4 times.", "The strongest bonds set the cubic forces' share, which says little of a loosely held atom.", "The carriers' medians are weighted by the heat that each mode carries, and that of the free path needn't be the product of the other two. These medians follow whichever modes still carry the heat, so more scattering can raise them.", "Branches are counted from the lowest at each wavevector.", "The phonons' mesh has 770 wavevectors, and a listed mode's share of the heat is that of all its equivalent wavevectors together. The modes nearest Γ also stand for the longer waves that the mesh misses, so their shares, and those of the lowest frequencies, depend on the mesh. The four-phonon rates are sampled at random, so the lifetime and share of a mode that is scattered mostly that way can be far off.", "Tunnelling between branches is in the conductivity, and is left out of the shares of the heat and of the medians.", "An element's sites are numbered in the order in which the structure lists them.", "The heat capacity and the diffusivity too are the vibrations' alone.", "Wavevectors q are in the reciprocal axes of the conventional cell.", "The remaining notes are on the crystal's structure and ground state.", "In our tests on oxides, the gap in r²SCAN with a U missed measured ones by 0.5 eV on average, and was about as often too wide as too narrow.", "r²SCAN+U can choose the wrong magnetic order, or give one to a crystal that really has none."], "caution": "Some of these results are doubtful; see the notes after them.", "values": {"conductivity_W_per_m_K": 1.8, "conductivity_by_axis_W_per_m_K": {"a": 1.6, "b": 1.7, "c": 1.9}, "principal_conductivities_W_per_m_K": [1.6, 1.7, 2.0], "isotopically_pure_conductivity_W_per_m_K": 1.8, "conductivity_in_100_nm_grains_W_per_m_K": 1.7, "conductivity_by_axis_within_one_100_nm_grain_W_per_m_K": {"a": 1.5, "b": 1.6, "c": 1.8}, "frequency_below_which_heat_is_carried_in_100_nm_grains_cm-1": {"50%": 149, "90%": 430}, "percent_of_heat_by_the_lowest_three_branches_in_100_nm_grains": 40, "lattice_thermal_diffusivity_mm2_per_s": 0.7, "isochoric_heat_capacity_MJ_per_m3_K": 2.51, "heat_carriers": {"median_free_path_nm": null, "median_speed_km_per_s": 2.5, "median_lifetime_ps": null, "percent_of_heat_capacity_that_carries_half_the_heat": null}, "frequency_below_which_heat_is_carried_cm-1": {"50%": 139, "90%": 415}, "percent_of_heat_by_frequency_cm-1": {"0 to 100": 39, "100 to 200": 28, "200 to 300": 17, "300 to 400": 6, "400 to 500": 3, "500 to 600": 5, "over 600": 2}, "percent_of_heat_by_branch": {"1": 16, "2": 16, "3": 12, "4": 5, "5": 6, "6": 3, "7 to 33": 41}, "modes_that_carry_the_most_heat": [{"branch": 1, "at": "q = (1/7, 1/5, 0)", "equivalent_wavevectors": 4, "frequency_cm-1": 43, "speed_km_per_s": 4.3, "lifetime_ps": null, "percent_of_heat": null}, {"branch": 3, "at": "q = (0, 0, 1/11)", "equivalent_wavevectors": 2, "frequency_cm-1": 50, "speed_km_per_s": 7.3, "lifetime_ps": null, "percent_of_heat": null}, {"branch": 1, "at": "q = (0, 1/5, 1/11)", "equivalent_wavevectors": 4, "frequency_cm-1": 35, "speed_km_per_s": 3.3, "lifetime_ps": null, "percent_of_heat": null}, {"branch": 3, "at": "q = (0, 1/5, 0)", "equivalent_wavevectors": 2, "frequency_cm-1": 57, "speed_km_per_s": 6.8, "lifetime_ps": null, "percent_of_heat": null}, {"branch": 2, "at": "q = (0, 0, 1/11)", "equivalent_wavevectors": 2, "frequency_cm-1": 32, "speed_km_per_s": 4.6, "lifetime_ps": null, "percent_of_heat": null}, {"branch": 2, "at": "q = (1/7, 0, −1/11)", "equivalent_wavevectors": 2, "frequency_cm-1": 35, "speed_km_per_s": 3.9, "lifetime_ps": null, "percent_of_heat": null}, {"branch": 3, "at": "q = (1/7, 0, 0)", "equivalent_wavevectors": 2, "frequency_cm-1": 58, "speed_km_per_s": 7.6, "lifetime_ps": null, "percent_of_heat": null}, {"branch": 1, "at": "q = (1/7, 1/5, −1/11)", "equivalent_wavevectors": 4, "frequency_cm-1": 45, "speed_km_per_s": 4.2, "lifetime_ps": null, "percent_of_heat": null}], "heat_capacity_weighted_anharmonic_linewidth_percent_of_frequency": 5.4, "that_linewidth_without_four_phonon_scattering_percent": 3.4, "cubic_forces_at_classical_thermal_displacements_percent_of_harmonic": 13, "four_phonon_percent_of_heat_carrying_phonons_scattering": 36, "tunnelling_percent_of_conductivity": 26}, "structure": {"cell": {"a": 6.536, "b": 8.378, "c": 4.507, "beta": 102.61}, "sites": [["Ni", "2a", 0, 0, 0], ["Mn", "2a", 0, 0.3781, 0], ["P", "4c", 0.2157, 0.6757, 0.4094], ["O", "2b", 0, 0.6331, 0.5], ["O", "4c", 0.1265, 0.1837, 0.2872], ["O", "4c", 0.2023, 0.8316, 0.2365], ["O", "4c", 0.2461, 0.5313, 0.2155]], "relaxed_in": "r²SCAN+U (U = 2.4 eV on Ni and 1.7 eV on Mn)", "starting_structure": "a calculated one from the Materials Project"}, "ground_state": {"method": "r²SCAN+U", "program": "dft", "energy_above_hull_meV_per_atom": 0, "magnetic_order": "antiferromagnetic"}, "notes_on_the_results": {"notes": ["The isotopes' scattering is by Tamura's formula, with each atom's density of modes from our own sum over 30,303 wavevectors, in place of phono3py's widths.", "The four-phonon rates are our own sum of the golden rule. Beside the quartic constants, their amplitude has the cubic ones in second order, which cancel much of the quartic term where stiff bonds swing. Here four-phonon scattering still gives much of the mean linewidth. Small errors in the fitted constants can spoil that cancellation, so the linewidth may be too high, and the conductivity too low.", "Resonances, which the three-phonon rates already count, are subtracted from the four-phonon ones, and a rate that then falls below zero is set to zero.", "The direction of the lowest principal value lies 13° from a.", "In a piezoelectric crystal single modes' lifetimes are sensitive to the dynamical quadrupoles, which are left out. So the listed modes have no lifetimes or shares of the heat, and only the speed is given for the carriers.", "The conductivity would be 86% higher without four-phonon scattering, and unchanged in the relaxation-time approximation. The rise without four-phonon scattering is more than those collisions' share suggests, partly since it rests on modes with little other scattering, which are sampled coarsely.", "Our own correction for the longest sound waves, which phono3py's mesh samples poorly, gives 7% of the conductivity.", "The grains' walls are taken to scatter every phonon. The conductivity in grains includes 0.46 W/(m K) of tunnelling, which was calculated again with the walls' scattering added to the modes' widths. The values by axis within one grain include tunnelling.", "Tunnelling isn't calculated again for the mean values without four-phonon scattering and with one isotope of each element, but is held at 0.45 W/(m K).", "By the fitted force constants, the lowest optical mode at Γ is 85 cm⁻¹, with 76% of its kinetic energy on Mn and 15% on O; and the lowest mode of the waves that double the cell, at q = (1/2, 1/2, 1/2), is 63 cm⁻¹, with 68% of its kinetic energy on O (35% on O1 and 20% on O3), 12% on Ni and 12% on P. A mode can be low because its atoms are heavy, so these shares needn't show which atom is held most loosely.", "At 300 K its phonons are strongly damped. Heat then also shifts their frequencies, which is left out, and can change the value by a third or more.", "A separate calculation of its harmonic spectrum, by frozen waves, found no imaginary mode at its own wavevectors."]}, "run_times": {"this_property": ["Drawing of randomly displaced supercells: 2 s on 4 vCPUs (AMD EPYC).", "r²SCAN+U single point, 74 runs (spin-polarised): from 11 s (66 atoms, 4 k-points) to 53 s (110 atoms, 2×2×2 k-mesh) on 16 vCPUs, summing to 33 min.", "PBEsol+U single point (22 atoms, 40 k-points, spin-polarised): 21 s on 4 vCPUs (AMD EPYC).", "PBEsol+U single point (22 atoms, 144 k-points, spin-polarised): 19 s on 16 vCPUs (AMD EPYC).", "PBEsol+U relaxation (22 atoms, 40 k-points, spin-polarised, 6 steps): 16 s on 16 vCPUs (AMD EPYC).", "PBEsol+U single point with band energies, 3 runs (22 atoms, 144 k-points, spin-polarised): from 25 s (bands at 20 k-points) to 35 s (bands at 110 k-points) on 16 vCPUs (AMD EPYC), summing to 86 s.", "PBEsol+U DFPT permittivity and Born charges with their ground state (22 atoms, 40 k-points, further k-points of its own for the field's response, spin-polarised): 45 s on 16 vCPUs (AMD EPYC).", "phono3py and our own script, phonon Boltzmann transport with three-phonon scattering and randomly sampled four-phonon processes, after a fit of force constants to given forces (11 atoms, 770 three-phonon q-points): 16 min on 16 vCPUs (AMD EPYC).", "Together these used 14 vCPU-hours."]}}